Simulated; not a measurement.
{"formula": "BaCu3", "space_group": "Pmmn", "property": "orbital make-up of the electronic states", "method": {"name": "r²SCAN, with Löwdin's projections of the states", "program": "our DFT code", "known_error": "In our tests on 61 crystals, our DFT code and VASP agreed within 0.05 eV on a centre and 1 point on a share nine times in ten, but another choice of orbitals often changes a share by 10 to 60% of itself, and typically moves a centre by 0.1 eV, or by 0.3 for an early metal's d and 0.7 for a metal's p."}, "notes": ["Our DFT code projects the states on free atoms' orbitals, made orthogonal by Löwdin's method, and our own script averages over energy, so counts and shares are approximate.", "A shell's centre is the mean energy of the middle 80% of its filled states, over all its element's atoms, and its marks are the means around their 10% and 90% points. Its count includes its share of the bonds, so a formally empty shell has one too.", "Energies are from the Fermi level, and states are counted down to −12 eV, or −17 for Ba 5p. A shell may have gaps between its marks, so its centre is a mean and needn't be a level. Weight in a distant band can pull a mark far out, and the centre too.", "Densities of states are of both spins, and are converged to about 5%, except beside narrow peaks and in dips. Those at the Fermi level are averaged over about 0.1 eV, so beside a steep edge they take in its tail.", "The empty d shell of Ba is projected on for the shares, and not for the counts.", "The d shell of Ba is wide enough to take in part of the neighbours' states, so its weight at the Fermi level can be too high.", "These states are calculated without spin–orbit coupling, which would split Ba 5p."], "caution": "Some of these results are doubtful; see the notes after them.", "values": {"filled_shells": {"Ba 5p": {"electrons_per_atom": 6.0, "centre_eV": -14.16, "lower_mark_eV": -14.4, "upper_mark_eV": -14.0}, "Cu 3d": {"electrons_per_atom": 9.8, "centre_eV": -3.03, "lower_mark_eV": -4.1, "upper_mark_eV": -2.1}}, "states_at_the_fermi_level_per_eV_per_atom": 0.4, "mean_states_per_eV_per_atom_in_ranges_from_the_fermi_level": {"−1.5 to 0 eV": 0.38, "−0.3 to 0 eV": 0.38, "0 to 0.3 eV": 0.42, "0 to 1.5 eV": 0.68}, "shares_at_the_fermi_level_percent": {"Ba 5d": 44, "Cu 3d": 14, "the rest": 42}, "states_at_the_fermi_level_per_eV_per_atom_of_its_element": {"Ba 5d": 0.71, "Cu 3d": 0.075}}, "structure": {"origin_choice": 2, "cell": {"a": 4.211, "b": 6.861, "c": 5.894}, "sites": [["Ba", "2a", 0.25, 0.25, 0.1165], ["Cu", "2b", 0.25, 0.75, 0.3909], ["Cu", "4e", 0.25, 0.0655, 0.5908]], "relaxed_in": "r²SCAN", "starting_structure": "a calculated one from the Alexandria database"}, "ground_state": {"method": "r²SCAN", "program": "our DFT code", "energy_above_hull_meV_per_atom": 13, "magnetic_order": "none"}, "notes_on_the_results": {"notes": ["Within 1.5 eV of the Fermi level the density of states, per eV and atom and averaged over about 0.1 eV, is highest (0.93) at +1.20 eV. Within 1.5 eV of the Fermi level it is lowest (0.27) at −0.95 eV.", "The rest of the states lies in shells that aren't named, such as most elements' outer s, or in no orbital, as between the atoms. At the Fermi level it is so large that the named shells are a poor description. Most metals' empty p shells aren't projected on, so their neighbours' counts and shares take in part of that weight.", "The remaining notes are on the crystal's structure and ground state.", "The crystal lies 13 meV per atom above another structure of this formula, one from Alexandria in space group R-3m."]}, "run_times": {"this_property": ["Our DFT code, r²SCAN single point with density of states, 2 runs (8 atoms, 270 k-points, 1,760-point k-mesh for the density of states): 19 to 24 s each on 16 vCPUs (AMD EPYC).", "Of these, the runs added for the analysis of the shells (methods run: r²SCAN) used 5.1 vCPU-minutes.", "Of these, the runs added for the analysis of the Fermi level (methods run: r²SCAN) used 6.4 vCPU-minutes.", "A calculation may also rest on runs that weren't added for it."]}}